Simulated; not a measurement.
{"formula": "V2Rh2Pd", "space_group": "P4/mbm", "property": "relaxed structure and formation energy", "method": {"name": "r²SCAN", "program": "dft", "known_error": "On magnetic metals in our tests, it missed measured formation enthalpies by 0.08 eV per atom and volumes by 2% on average. Its competing phases and elements may have used any of our builds. Put on one zero, their energies agreed within 0.13 meV per atom in nine of ten, but about one magnetic run in fifty ended in another state."}, "notes": ["A learned potential took the relaxation's first steps, and DFT finished it. No distortion of lower symmetry was looked for, except any that an order of spins or orbitals brings, so the crystal may be unstable against one.", "The hull is built from a list of measured and predicted phases of these elements, in the same method. Most of those were relaxed by a learned potential and then loosely by DFT, which in a few left the potential's cell as it was.", "In our tests the cohesive energies of 22 transition metals missed by 0.4 eV per atom on average, and a compound carries its elements' errors in proportion.", "The states at the Fermi level are averaged over about 0.1 eV.", "The formation energy is relative to bcc V, fcc Rh and fcc Pd (ferromagnetic in r²SCAN, unlike the real metal; the moments lower that metal by about 10 meV per Pd atom).", "Our list of phases has no other structure of this formula, so none was compared."], "caution": "Some of these results are doubtful; see the notes after them.", "values": {"formation_energy_eV_per_atom": -0.296, "energy_above_hull_meV_per_atom": 104, "cohesive_energy_eV_per_atom": 5.16, "band_gap_eV": 0.0, "states_at_fermi_level_per_eV_per_atom": 0.71, "unenhanced_sommerfeld_coefficient_mJ_per_K2_per_mol_of_atoms": 1.67, "density_g_per_cm3": 9.69, "volume_Å3_per_atom": 14.19, "magnetic_order": "antiferromagnetic", "kind_of_order_is_decided_in_this_method": false, "net_moment_μB_per_formula_unit": 0.0, "dimensions_of_bonding": 3, "is_polar": false, "nearest_neighbours_Å": {"V–Rh": 2.46, "Pd–Pd": 2.78}, "neighbours": {"V": "6 Rh (2 at 2.46 and 4 at 2.56 Å), 2 V at 2.78 Å and 4 Pd at 3.01 Å", "Rh": "6 V (2 at 2.46 and 4 at 2.56 Å), 3 Rh (1 at 2.71 and 2 at 2.78 Å) and 2 Pd at 2.79 Å", "Pd": "2 Pd at 2.78 Å, 4 Rh at 2.79 Å and 8 V at 3.01 Å"}, "lowest_mixture_of_other_formulas": [{"formula": "VRh", "space_group": "Cmmm", "share_of_atoms": 0.5, "formation_energy_eV_per_atom": -0.442, "structure_is_from": "the Materials Project"}, {"formula": "VPd2", "space_group": "Immm", "share_of_atoms": 0.3, "formation_energy_eV_per_atom": -0.314, "structure_is_from": "the Materials Project"}, {"formula": "VRh3", "space_group": "P6_3/mmc", "share_of_atoms": 0.2, "formation_energy_eV_per_atom": -0.424, "structure_is_from": "the Materials Project"}], "energy_above_that_mixture_meV_per_atom": 104}, "structure": {"cell": {"a": 7.145, "c": 2.781}, "sites": [["V", "4g", 0.165, 0.665, 0], ["Rh", "4h", 0.3661, 0.8661, 0.5], ["Pd", "2b", 0, 0, 0.5]], "relaxed_in": "r²SCAN", "before_relaxation": {"source": "a calculated one from the Alexandria database", "space_group": "P4/mbm", "cell": {"a": 7.185, "c": 2.808}, "sites": [["V", "4g", 0.1666, 0.6666, 0], ["Rh", "4h", 0.3661, 0.8661, 0.5], ["Pd", "2b", 0, 0, 0.5]]}}, "notes_on_the_results": {"notes": ["The VRh₃ in the mixture lies 9 meV per atom below a measured form, which is in space group Pm-3m (COD 1523066).", "The magnetic order is undecided, since the lowest states are too close to rank with confidence. Only some starts reach its moments, and DFT often gives such a metal moments that the real one lacks, so this one's may not be real."]}, "run_times": {"relaxation_and_ground_state": ["The learned potential PET-OMat, first guess at the structure, which DFT may not use (10 atoms): 8 s on 4 vCPUs (AMD EPYC).", "r²SCAN single point, 13 runs (10 atoms): from 12 s (224 k-points, light settings) to 71 s (600 k-points, spin-polarised) on 4 vCPUs (Intel Xeon), summing to 7.8 min.", "r²SCAN single point, 15 runs (spin-polarised): from 10 s (20 atoms, 128 k-points, light settings) to 83 s (20 atoms, 324 k-points) on 16 vCPUs, summing to 8.6 min.", "r²SCAN relaxation, 7 runs (spin-polarised): from 33 s (10 atoms, 252 k-points, 9 steps) to 3.4 min (20 atoms, 324 k-points, 4 steps) on 16 vCPUs (Intel Xeon), summing to 13 min.", "r²SCAN relaxation (10 atoms, 256 k-points, 4 steps): 24 s on 4 vCPUs (Intel Xeon).", "r²SCAN single point with band energies (20 atoms, 324 k-points, bands at 162 k-points, spin-polarised): 3.0 min on 16 vCPUs (Intel Xeon).", "Together these used 7.0 vCPU-hours."]}}